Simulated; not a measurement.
{"formula": "C9H8N2O7", "space_group": "Fdd2", "property": "relaxed structure and formation energy", "method": {"name": "r²SCAN+rVV10", "program": "dft", "known_error": "On molecular and organic crystals with hydrogen in our tests, none with a Hubbard U, it put 14 formation energies 0.1 eV per atom below their measured enthalpies, and made volumes 5% too small, on average. Its competing phases and elements may have used any of our builds. Put on one zero, their energies agreed within 0.13 meV per atom in nine of ten, but about one magnetic run in fifty ended in another state."}, "notes": ["A learned potential took the relaxation's first steps, and DFT finished it. No distortion of lower symmetry was looked for, except any that an order of spins or orbitals brings, so the crystal may be unstable against one.", "The hull is built from a list of measured and predicted phases of these elements, in the same method. Most of those were relaxed by a learned potential and then loosely by DFT, which in a few left the potential's cell as it was.", "The formation energy leaves out zero-point energy, which matters with so much hydrogen.", "The cohesive energy is relative to free atoms, and not to free molecules.", "An organic compound can lie far above the hull and still keep, since its bonds change only over high barriers.", "The groups are judged by their atoms' distances, and leave out bonds to metals.", "A label such as C1 counts that element's sites, in the structure's order.", "The formation energy is relative to graphite, H₂ molecules, O₂ molecules and N₂ molecules.", "Our list of phases has no other structure of this formula, so none was compared.", "In a crystal of molecules, the gap in r²SCAN+rVV10 was typically 35 to 45% narrower than by G₀W₀ in our tests."], "structure": {"cell": {"a": 13.173, "b": 14.254, "c": 10.178}, "sites": [["C", "8a", 0, 0, 0], ["C", "16b", 0.007, 0.2197, 0.2378], ["C", "16b", 0.0228, 0.136, 0.6166], ["C", "16b", 0.0657, 0.2342, 0.6438], ["C", "16b", 0.0777, 0.3683, 0.1861], ["H", "16b", 0.0116, 0.1233, 0.5118], ["H", "16b", 0.0689, 0.2775, 0.5555], ["H", "16b", 0.0707, 0.0796, 0.6549], ["H", "16b", 0.1084, 0.4836, 0.9358], ["O", "8a", 0, 0, 0.8833], ["O", "16b", 0.0053, 0.1432, 0.2881], ["O", "16b", 0.0808, 0.0144, 0.081], ["O", "16b", 0.1068, 0.1779, 0.9358], ["N", "16b", 0.0845, 0.2854, 0.2569]], "relaxed_in": "r²SCAN+rVV10", "before_relaxation": {"source": "a measured one from the Crystallography Open Database", "space_group": "Fdd2", "cell": {"a": 13.239, "b": 14.629, "c": 10.36}, "sites": [["C", "8a", 0, 0, 0], ["C", "16b", 0.0094, 0.2218, 0.2388], ["C", "16b", 0.0227, 0.1376, 0.6192], ["C", "16b", 0.064, 0.2345, 0.646], ["C", "16b", 0.0776, 0.3678, 0.1877], ["H", "16b", 0.0139, 0.1279, 0.5253], ["H", "16b", 0.068, 0.2702, 0.565], ["H", "16b", 0.0697, 0.0907, 0.6529], ["H", "16b", 0.1178, 0.4812, 0.9347], ["O", "8a", 0, 0, 0.8865], ["O", "16b", 0.0089, 0.1478, 0.2889], ["O", "16b", 0.0795, 0.0173, 0.0806], ["O", "16b", 0.1086, 0.1766, 0.9366], ["N", "16b", 0.0855, 0.2871, 0.2576]]}}, "values": {"formation_energy_eV_per_atom": -0.448, "energy_above_hull_meV_per_atom": 323, "cohesive_energy_eV_per_atom": 4.97, "band_gap_eV": 4.64, "gap_is_direct": true, "least_direct_gap_eV": 4.64, "density_g_per_cm3": 1.78, "volume_Å3_per_atom": 9.19, "magnetic_order": "none", "covalent_groups_of_non_metals_per_formula_unit": {"C9H8N2O7": 1}, "dimensions_of_bonding": 0, "is_polar": true, "nearest_neighbours_Å": {"C–H": 1.09, "C–O": 1.19, "O–N": 1.38}, "neighbours": {"C1": "3 O (1 at 1.19 and 2 at 1.36 Å)", "C2 and C5": "1 O at 1.20 to 1.21 Å, 1 N at 1.39 to 1.40 Å and 1 C at 1.50 Å", "C3 and C4": "2 H at 1.09 Å (107 to 108° apart) and 2 C at 1.50 to 1.54 Å (C–C–C 106°)", "H1, H2, H3 and H4": "1 C at 1.09 Å", "O1, O2 and O4": "1 C at 1.19 to 1.21 Å", "O3": "1 C at 1.36 Å and 1 N at 1.38 Å (C–O–N 110°)", "N": "1 O at 1.38 Å and 2 C at 1.39 and 1.40 Å"}, "lowest_mixture_of_other_formulas": [{"formula": "NH4HCO3", "space_group": "Pccn", "share_of_atoms": 0.577, "formation_energy_eV_per_atom": -0.965, "structure_is_from": "the Materials Project"}, {"formula": "C", "share_of_atoms": 0.231}, {"formula": "CO2", "space_group": "Pa-3", "share_of_atoms": 0.115, "formation_energy_eV_per_atom": -1.384, "structure_is_from": "the Materials Project"}, {"formula": "C3H3O3N3", "space_group": "C2/c", "share_of_atoms": 0.077, "formation_energy_eV_per_atom": -0.711, "structure_is_from": "the Materials Project"}], "energy_above_that_mixture_meV_per_atom": 323}, "measured": ["Measured at 133 K: a = 13.239 Å, b = 14.629 Å and c = 10.360 Å (Simon et al., Acta Crystallographica E, 2003; COD 2201827). The relaxed volume is 4.8% smaller. In the measured cell, the relaxed fractional coordinates put every atom but H within 0.09 Å of its measured place, and every H within 0.17 Å. A measured place of H is often rough, above all where it was found with X-rays, which hardly see H and put it too near the atom that it is bonded to."], "notes_on_the_results": {"notes": ["The strongest bonds, judged by their lengths, form separate C₉H₈O₇N₂ groups, and the shortest contact between those is H–O at 2.30 Å. Between atoms other than H it is C–O at 2.91 Å.", "No moments survive from a start with parallel spins.", "The band gap is direct, at Γ."]}, "run_times": {"relaxation_and_ground_state": ["The learned potential PET-MAD, first guess at the structure, which DFT may not use (52 atoms): 32 s on 4 vCPUs (Intel Xeon).", "r²SCAN+rVV10 single point (52 atoms, 3×3×3 k-mesh, spin-polarised): 24 s on 16 vCPUs (Intel Xeon).", "r²SCAN+rVV10 relaxation, 2 runs (52 atoms): 16 s (3×3×3 k-mesh, 12 steps) and 34 s (105 k-points, 2 steps) on 16 vCPUs.", "r²SCAN+rVV10 single point with band energies, 2 runs (52 atoms, 3×3×3 k-mesh): 17 s (bands at 4 k-points) and 36 s (bands at 50 k-points) on 16 vCPUs (Intel Xeon).", "Together these used 36 vCPU-minutes."]}}